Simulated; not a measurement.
{"formula": "Ba3AgSb2O9", "space_group": "P-3m1", "property": "plasma frequency and Fermi velocity", "method": {"name": "r²SCAN", "program": "The DFT code and BoltzTraP2 26.3.1", "known_error": "In our tests on 28 metals, its plasma frequencies missed the measured ones by 13% in the median and were mostly too high, most of all in the magnets Fe and FeSn, at 1.7 and 2.6 times the measured."}, "notes": ["BoltzTraP2 interpolated the bands from 168 irreducible k-points. The sums over the Fermi surface are at 300 K, without spin–orbit coupling. The plasma frequency is Drude's, unscreened. All electrons are taken to have one mean free path λ, which isn't calculated. Correlations that make electrons heavier are left out.", "These are the figures of the magnetic order that is given, and can change much with that order.", "The remaining notes are on the crystal's structure and ground state.", "Without a U, r²SCAN can turn an insulating oxide or halide with moments into a metal.", "r²SCAN can give a metal moments that are too large, or that the real one lacks, and can choose the wrong order."], "caution": "Some of these results are doubtful; see the notes after them.", "values": {"plasma_frequency_eV": 1.18, "rms_fermi_velocity_1e5_m_per_s": 3.12, "resistivity_times_mean_free_path_1e-16_ohm_m2": 111, "lowest_plasma_frequency_eV": 0.18, "highest_plasma_frequency_eV": 1.44, "resistivity_times_mean_free_path_along_best_axis_1e-16_ohm_m2": 74.9, "resistivity_times_mean_free_path_along_worst_axis_1e-16_ohm_m2": null}, "structure": {"cell": {"a": 5.859, "c": 7.264}, "sites": [["Ag", "1a", 0, 0, 0], ["Ba", "1b", 0, 0, 0.5], ["Ba", "2d", "1/3", "2/3", 0.1516], ["Sb", "2d", "1/3", "2/3", 0.6636], ["O", "3f", 0.5, 0, 0.5], ["O", "6i", 0.175, 0.825, 0.8147]], "relaxed_in": "r²SCAN", "starting_structure": "a calculated one from the Alexandria database"}, "ground_state": {"method": "r²SCAN", "program": "dft", "energy_above_hull_meV_per_atom": 24, "magnetic_order": "antiferromagnetic", "kind_of_order_is_decided_in_this_method": false}, "notes_on_the_results": {"notes": ["The plasma frequency is 1.44 eV in the ab plane and 0.18 along c, with a root mean square of 1.18. On their own k-mesh, these sums have 0.079 states per eV and atom at the Fermi level.", "The resistivity times λ is 74.9 × 10⁻¹⁶ Ω m² in the ab plane and 4400 along c, with a harmonic mean of 111. A product of over 999 isn't given as a value, since it is only rough, and the k-mesh's noise can make it far too low.", "A plasma frequency under 0.2 eV may be mostly the k-mesh's noise.", "The remaining notes are on the crystal's structure and ground state.", "The magnetic order is undecided, since the lowest states are too close to rank with confidence.", "The Ag ions lie on a symmetry axis and, by a rough count from the net moment, may have their d level partly filled, and no run started from a Jahn–Teller distortion that alternates from ion to ion. So r²SCAN could have missed a gap that needs such a distortion, or an order of the orbitals or charges."]}, "run_times": {"this_property": ["r²SCAN single point with band energies, 5 runs (30 atoms, 243 k-points, spin-polarised): from 37 s (bands at 31 k-points) to 2.5 min (bands at 320 k-points) on 16 vCPUs (AMD EPYC), summing to 7.7 min.", "BoltzTraP2, band interpolation and Boltzmann transport, 3 runs (30 atoms, 10 bands): from 3 s (31 irreducible k-points) to 3 s (168 irreducible k-points) on 4 vCPUs (AMD EPYC), summing to 9 s.", "Together these used 2.1 vCPU-hours."]}}